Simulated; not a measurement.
{"material": "Ti₂Ga₃ on BeTe(001)", "family": "metallic compounds on III–V and II–VI semiconductors", "design": {"semiconductor": "BeTe", "face": "(001)", "contact": "Ti2Ga3"}, "name": "Ti₂Ga₃ on BeTe(001)", "semiconductor": "BeTe", "semiconductor_face": "(001)", "contact": "Ti2Ga3", "contact_structure": "relaxed from COD 1522704", "contact_space_group": "P4/m", "spin": "none, so any magnetic order is left out", "terminating_element": null, "segregated_element": null, "method": "Periodic cells of alternating semiconductor and contact, each with two interfaces and its own orientation of the contact, which takes the strain. The learned potential PET-MAD chose each cell's endings and arrangement. Our DFT code then relaxed all but the semiconductor's middle in r²SCAN (PAW, 480 eV). A barrier joins r²SCAN's Fermi level to the bulk's HSE06 band edges through the electrostatic potential in that middle, with spin–orbit coupling in the valence edge. It and the interface energy are means of the cell's two interfaces. The interface energy is against the bulk semiconductor and the strained contact, whose strain energy is the learned potential's, at the chemical potentials given, and against the pure element for any added atoms. A relaxation has settled once its forces are under 0.12 eV/Å and the next step promises under 0.03 eV, or once they are under 0.35 eV/Å and two steps have gained under 0.03 eV.", "check_against_measurements": {"summary": "This method failed its comparison with measurements on such contacts. Against 47 published barriers of cleanly laid contacts on III–V crystals, nearly all pure metals and two on an antimony-covered face, it was 0.30 eV off (root mean square), and 0.19 eV too low on average. The difference between two contacts on one crystal was 0.22 eV off, which is worse than the 0.17 eV of predicting none, though the difference between two semiconductors under one metal did beat that. These compounds, the ordered alloys and interface energies are unchecked. So these values are this method's, and aren't known to be a real contact's.", "properties": {}}, "notes": ["every interface is clean and at 0 K; the search lets the outer 3 to 4 Å of each crystal mix, which for a reactive metal can take up most or all of the contact, as that may be only 11 Å thick", "the search is short and can miss the lowest arrangement, and the barriers have no image lowering or band bending", "the k-mesh is shifted to leave out the zone's centre, so states at a band's very edge aren't sampled; a negative barrier means that the Fermi level lies in the band, and its size is rough", "VASP supplied the band edges' small steps from the k-mesh to the true extrema, and the spin–orbit shift", "the comparison with measurements above has no II–VI crystal; in a separate one, electron barriers on ZnS, ZnTe and CdTe were nearly 0.4 eV too low"], "caution": "Some of these results are doubtful; see the notes after them.", "electron_barrier_eV": 1.36, "hole_barrier_eV": 1.05, "hse06_band_gap_eV": 2.41, "interface_energy_J_per_m2": 0.92, "values_are": "means over the cells", "cells_without_a_result": 0, "barrier_standard_error_eV": 0.22, "barrier_standard_error_is": "from these cells' scatter", "chemical_potentials_against_the_elements_eV": {"Be": -0.47, "Te": -0.47, "Ti": -0.64, "Ga": -0.43}, "cells": [{"contact_face": "(001)", "contact_strains_percent": [1.4, 1.4], "area_angstrom2": 80.1, "formula": "Be40Ga38Te45Ti32", "electron_barrier_eV": 0.93, "hole_barrier_eV": 1.47, "interface_energy_J_per_m2": 0.74, "k_mesh": [4, 4, 1], "largest_force_eV_per_angstrom": 0.051, "relaxation_settled": true, "thickest_mixed_layer_angstrom": 0.0, "contact_atoms": 70, "contact_atoms_over_3.6_angstrom_from_the_semiconductors": 50, "structure_from_the_learned_potential": {"lattice_angstrom": [[-8.005, -4.002, 0.0], [4.002, -8.005, 0.0], [-2.0, -1.997, 38.622]], "species": ["Ga", "Ga", "Ga", "Ga", "Ga", "Ga", "Ga", "Ga", "Ga", "Ga", "Ga", "Ga", "Ti", "Ti", "Ti", "Ti", "Ti", "Ti", "Ti", "Ti", "Te", "Te", "Te", "Te", "Te", "Be", "Be", "Be", "Be", "Be", "Te", "Te", "Te", "Te", "Te", "Be", "Be", "Be", "Be", "Be", "Te", "Te", "Te", "Te", "Te", "Be", "Be", "Be", "Be", "Be", "Te", "Te", "Te", "Te", "Te", "Be", "Be", "Be", "Be", "Be", "Te", "Te", "Te", "Te", "Te", "Be", "Be", "Be", "Be", "Be", "Te", "Te", "Te", "Te", "Te", "Be", "Be", "Be", "Be", "Be", "Te", "Te", "Te", "Te", "Te", "Be", "Be", "Be", "Be", "Be", "Te", "Te", "Te", "Te", "Te", "Be", "Be", "Be", "Be", "Be", "Te", "Te", "Te", "Te", "Te", "Ti", "Ti", "Ti", "Ti", "Ti", "Ti", "Ti", "Ti", "Ga", "Ga", "Ga", "Ga", "Ga", "Ga", "Ga", "Ga", "Ga", "Ga", "Ga", "Ga", "Ti", "Ti", "Ti", "Ti", "Ti", "Ti", "Ti", "Ti", "Ga", "Ga", "Ga", "Ga", "Ga", "Ga", "Ga", "Ga", "Ga", "Ga", "Ga", "Ga", "Ti", "Ti", "Ti", "Ti", "Ti", "Ti", "Ti", "Ti", "Ga", "Ga"], "cartesian_positions_angstrom": [[-3.856, -2.022, -15.374], [-5.884, -8.023, -15.371], [-2.114, -3.988, -15.372], [-4.14, -9.987, -15.374], [-6.023, -4.154, -15.371], [-1.972, -7.855, -15.371], [-3.998, -6.005, -15.363], [0.001, -1.884, -15.356], [0.007, -6.119, -15.356], [2.007, -8.006, -15.314], [-1.996, -10.005, -13.607], [0.007, -4.003, -13.398], [-4.146, -3.928, -13.441], [-3.852, -8.079, -13.441], [-6.102, -6.173, -13.433], [-1.891, -5.836, -13.43], [-0.069, -8.181, -13.416], [-3.918, -11.83, -13.416], [-1.853, -2.112, -13.396], [1.861, -5.898, -13.395], [-4.003, -6.003, -11.448], [-4.078, -9.922, -11.31], [-3.924, -2.086, -11.31], [0.041, -1.669, -11.293], [-0.036, -6.332, -11.293], [-2.029, -6.019, -9.887], [-5.973, -5.987, -9.883], [-2.001, -10.005, -9.887], [-1.973, -1.998, -9.862], [1.974, -6.009, -9.861], [-1.971, -4.017, -8.524], [1.977, -3.989, -8.524], [-5.977, -3.992, -8.5], [-2.019, -8.014, -8.502], [2.005, -8.007, -8.476], [-4.022, -8.009, -7.075], [-3.978, -3.997, -7.072], [-0.006, -8.004, -7.06], [-7.994, -4.001, -7.06], [0.002, -4.002, -7.06], [0.001, -6.003, -5.671], [0.002, -2.002, -5.671], [-4.003, -10.004, -5.673], [-4.001, -6.006, -5.682], [-3.999, -2.003, -5.673], [-2.001, -2.001, -4.245], [2.001, -6.004, -4.245], [-6.004, -6.004, -4.245], [-2.001, -10.006, -4.245], [-2.001, -6.004, -4.245], [2.001, -8.005, -2.83], [2.001, -4.002, -2.83], [-6.004, -4.002, -2.83], [-2.001, -8.005, -2.83], [-2.001, -4.002, -2.83], [0.0, -4.002, -1.415], [0.0, 0.0, -1.415], [-4.002, -8.005, -1.415], [-4.002, -4.002, -1.415], [0.0, -8.005, -1.415], [0.0, -2.001, 0.0], [-4.002, -10.006, 0.0], [-4.002, -6.004, 0.0], [-4.002, -2.001, 0.0], [0.0, -6.004, 0.0], [2.001, -6.004, 1.415], [-6.004, -6.004, 1.415], [-2.001, -10.006, 1.415], [-2.001, -6.004, 1.415], [-2.001, -2.001, 1.415], [2.001, -4.002, 2.83], [-6.004, -4.002, 2.83], [-2.001, -8.005, 2.83], [-2.001, -4.002, 2.83], [2.001, -8.005, 2.83], [0.0, 0.0, 4.245], [-4.002, -8.005, 4.245], [-4.002, -4.002, 4.245], [0.0, -8.005, 4.245], [0.0, -4.002, 4.245], [-4.003, -10.005, 5.67], [-4.002, -6.004, 5.668], [-4.003, -2.002, 5.679], [-0.002, -6.005, 5.668], [-0.002, -2.004, 5.67], [-6.005, -5.994, 7.059], [-2.003, -6.003, 7.058], [1.998, -6.012, 7.06], [-2.008, -9.984, 7.071], [-1.998, -2.023, 7.073], [-6.004, -8.005, 8.471], [2.006, -8.028, 8.498], [-6.014, -3.981, 8.497], [-2.018, -4.031, 8.52], [-1.988, -7.979, 8.518], [-4.008, -7.977, 9.859], [0.002, -4.03, 9.86], [-4.007, -12.008, 9.884], [-4.021, -3.976, 9.885], [0.011, -8.033, 9.887], [0.33, -6.041, 11.288], [-4.327, -5.969, 11.292], [-0.082, -2.081, 11.305], [-3.92, -9.929, 11.306], [-4.002, -2.004, 11.443], [-0.105, -4.149, 13.392], [-3.893, -7.864, 13.392], [-6.184, -5.93, 13.411], [2.177, -6.081, 13.411], [-0.172, -7.9, 13.425], [-3.836, -4.107, 13.428], [-1.926, -1.852, 13.436], [-2.075, -10.159, 13.438], [-2.002, -6.002, 13.404], [-4.004, -12.009, 13.61], [-6.0, -8.006, 15.31], [-4.118, -6.007, 15.348], [0.117, -6.003, 15.35], [0.003, -10.006, 15.356], [1.852, -7.979, 15.365], [-5.852, -4.029, 15.365], [-1.984, -3.883, 15.363], [-2.015, -8.123, 15.364], [-0.018, -2.142, 15.37], [-3.982, -9.865, 15.369], [2.158, -6.065, 17.329], [-3.838, -4.076, 17.329], [-0.066, -4.164, 17.33], [-2.059, -10.17, 17.334], [-3.932, -7.844, 17.331], [-1.938, -1.837, 17.335], [-6.16, -5.943, 17.33], [-0.164, -7.933, 17.331], [-1.998, -6.004, 17.367], [-3.999, -12.007, 17.373], [-4.117, -5.984, 19.306], [1.884, -7.981, 19.308], [-3.978, -9.883, 19.305], [-1.981, -3.882, 19.307], [0.12, -6.019, 19.307], [-5.88, -4.021, 19.309], [-6.0, -8.004, 19.305], [0.004, -10.005, 19.309], [-0.018, -2.118, 19.306], [-2.015, -8.119, 19.308], [2.166, -6.063, 21.281], [-3.839, -4.068, 21.284], [-0.068, -4.164, 21.285], [-2.056, -10.16, 21.287], [-3.925, -7.84, 21.284], [-1.935, -1.842, 21.286], [-6.164, -5.941, 21.281], [-0.157, -7.936, 21.285], [-1.996, -6.002, 21.256], [-3.997, -12.004, 21.252]]}, "structure_relaxed_in_r2scan": {"lattice_angstrom": [[-8.005, -4.002, 0.0], [4.002, -8.005, 0.0], [-2.005, -2.0, 38.569]], "species": ["Ga", "Ga", "Ga", "Ga", "Ga", "Ga", "Ga", "Ga", "Ga", "Ga", "Ga", "Ga", "Ti", "Ti", "Ti", "Ti", "Ti", "Ti", "Ti", "Ti", "Te", "Te", "Te", "Te", "Te", "Be", "Be", "Be", "Be", "Be", "Te", "Te", "Te", "Te", "Te", "Be", "Be", "Be", "Be", "Be", "Te", "Te", "Te", "Te", "Te", "Be", "Be", "Be", "Be", "Be", "Te", "Te", "Te", "Te", "Te", "Be", "Be", "Be", "Be", "Be", "Te", "Te", "Te", "Te", "Te", "Be", "Be", "Be", "Be", "Be", "Te", "Te", "Te", "Te", "Te", "Be", "Be", "Be", "Be", "Be", "Te", "Te", "Te", "Te", "Te", "Be", "Be", "Be", "Be", "Be", "Te", "Te", "Te", "Te", "Te", "Be", "Be", "Be", "Be", "Be", "Te", "Te", "Te", "Te", "Te", "Ti", "Ti", "Ti", "Ti", "Ti", "Ti", "Ti", "Ti", "Ga", "Ga", "Ga", "Ga", "Ga", "Ga", "Ga", "Ga", "Ga", "Ga", "Ga", "Ga", "Ti", "Ti", "Ti", "Ti", "Ti", "Ti", "Ti", "Ti", "Ga", "Ga", "Ga", "Ga", "Ga", "Ga", "Ga", "Ga", "Ga", "Ga", "Ga", "Ga", "Ti", "Ti", "Ti", "Ti", "Ti", "Ti", "Ti", "Ti", "Ga", "Ga"], "cartesian_positions_angstrom": [[-3.862, -2.014, -15.36], [-5.854, -8.014, -15.352], [-2.142, -3.993, -15.352], [-4.134, -9.994, -15.36], [-6.016, -4.157, -15.341], [-1.98, -7.85, -15.341], [-3.998, -6.004, -15.329], [0.006, -1.882, -15.34], [0.002, -6.123, -15.34], [2.006, -8.005, -15.304], [-1.997, -10.006, -13.637], [0.003, -4.002, -13.483], [-4.14, -3.913, -13.427], [-3.856, -8.095, -13.427], [-6.109, -6.185, -13.413], [-1.888, -5.822, -13.413], [-0.044, -8.194, -13.41], [-3.951, -11.817, -13.409], [-1.828, -2.093, -13.4], [1.836, -5.911, -13.402], [-3.999, -6.003, -11.452], [-4.066, -9.93, -11.294], [-3.932, -2.077, -11.294], [0.042, -1.689, -11.284], [-0.035, -6.314, -11.285], [-2.023, -6.015, -9.913], [-5.975, -5.992, -9.912], [-1.998, -10.006, -9.904], [-1.968, -1.997, -9.882], [1.975, -6.006, -9.882], [-1.974, -4.014, -8.51], [1.98, -3.99, -8.509], [-5.976, -3.997, -8.491], [-2.023, -8.01, -8.491], [2.004, -8.004, -8.463], [-4.021, -8.01, -7.08], [-3.978, -3.997, -7.081], [-0.006, -8.002, -7.072], [-7.994, -4.006, -7.072], [0.002, -4.002, -7.072], [0.0, -6.002, -5.656], [0.0, -2.002, -5.656], [-4.003, -10.006, -5.658], [-4.002, -6.003, -5.665], [-4.001, -2.001, -5.658], [-2.001, -2.001, -4.245], [2.001, -6.004, -4.245], [-6.004, -6.004, -4.245], [-2.001, -10.006, -4.245], [-2.001, -6.004, -4.245], [2.001, -8.005, -2.83], [2.001, -4.002, -2.83], [-6.004, -4.002, -2.83], [-2.001, -8.005, -2.83], [-2.001, -4.002, -2.83], [0.0, -4.002, -1.415], [0.0, 0.0, -1.415], [-4.002, -8.005, -1.415], [-4.002, -4.002, -1.415], [0.0, -8.005, -1.415], [0.0, -2.001, 0.0], [-4.002, -10.006, 0.0], [-4.002, -6.004, 0.0], [-4.002, -2.001, 0.0], [0.0, -6.004, 0.0], [2.001, -6.004, 1.415], [-6.004, -6.004, 1.415], [-2.001, -10.006, 1.415], [-2.001, -6.004, 1.415], [-2.001, -2.001, 1.415], [2.001, -4.002, 2.83], [-6.004, -4.002, 2.83], [-2.001, -8.005, 2.83], [-2.001, -4.002, 2.83], [2.001, -8.005, 2.83], [0.0, 0.0, 4.245], [-4.002, -8.005, 4.245], [-4.002, -4.002, 4.245], [0.0, -8.005, 4.245], [0.0, -4.002, 4.245], [-4.003, -10.005, 5.659], [-4.002, -6.004, 5.657], [-4.004, -2.001, 5.666], [-0.002, -6.004, 5.657], [-0.001, -2.002, 5.659], [-6.001, -5.995, 7.073], [-2.002, -6.003, 7.073], [1.997, -6.012, 7.073], [-2.007, -9.985, 7.082], [-1.997, -2.022, 7.082], [-6.005, -8.005, 8.464], [2.005, -8.029, 8.494], [-6.01, -3.978, 8.494], [-2.014, -4.026, 8.512], [-1.99, -7.98, 8.512], [-4.008, -7.975, 9.885], [0.002, -4.031, 9.885], [-4.004, -12.007, 9.908], [-4.015, -3.978, 9.916], [0.01, -8.028, 9.917], [0.31, -6.041, 11.291], [-4.312, -5.965, 11.291], [-0.076, -2.068, 11.3], [-3.927, -9.938, 11.3], [-4.003, -2.001, 11.457], [-0.092, -4.171, 13.41], [-3.91, -7.835, 13.409], [-6.192, -5.954, 13.416], [2.19, -6.051, 13.417], [-0.181, -7.894, 13.421], [-3.822, -4.112, 13.421], [-1.912, -1.858, 13.434], [-2.09, -10.148, 13.434], [-2.002, -6.003, 13.496], [-4.003, -12.006, 13.641], [-6.003, -8.004, 15.312], [-4.122, -6.001, 15.351], [0.12, -6.004, 15.352], [0.0, -10.005, 15.338], [1.848, -7.988, 15.351], [-5.849, -4.018, 15.352], [-1.991, -3.856, 15.362], [-2.01, -8.15, 15.362], [-0.011, -2.135, 15.37], [-3.99, -9.87, 15.37], [2.162, -6.084, 17.302], [-3.836, -4.099, 17.301], [-0.09, -4.163, 17.302], [-2.082, -10.174, 17.306], [-3.911, -7.842, 17.302], [-1.92, -1.831, 17.305], [-6.163, -5.922, 17.302], [-0.165, -7.906, 17.301], [-2.0, -6.002, 17.342], [-4.002, -12.006, 17.342], [-4.134, -5.998, 19.296], [1.869, -7.996, 19.29], [-3.993, -9.871, 19.294], [-1.996, -3.867, 19.288], [0.134, -6.007, 19.296], [-5.869, -4.01, 19.29], [-6.003, -8.003, 19.293], [0.001, -10.005, 19.291], [-0.007, -2.133, 19.294], [-2.005, -8.136, 19.288], [2.172, -6.084, 21.278], [-3.839, -4.092, 21.281], [-0.096, -4.166, 21.282], [-2.082, -10.164, 21.281], [-3.904, -7.838, 21.282], [-1.919, -1.84, 21.281], [-6.172, -5.921, 21.278], [-0.161, -7.913, 21.281], [-2.0, -6.002, 21.242], [-4.001, -12.006, 21.242]]}}, {"contact_face": "(001)", "contact_strains_percent": [1.4, 1.4], "area_angstrom2": 80.1, "formula": "Be40Ga37Te45Ti29", "electron_barrier_eV": 1.48, "hole_barrier_eV": 0.93, "interface_energy_J_per_m2": 1.02, "rough_electron_barriers_at_the_semiconductors_upper_and_lower_faces_from_the_field_in_its_middle_eV": [1.17, 1.79], "k_mesh": [4, 4, 1], "largest_force_eV_per_angstrom": 0.073, "relaxation_settled": true, "thickest_mixed_layer_angstrom": 0.0, "contact_atoms": 66, "contact_atoms_over_3.6_angstrom_from_the_semiconductors": 49, "structure_from_the_learned_potential": {"lattice_angstrom": [[4.002, 8.005, 0.0], [-8.005, 4.002, 0.0], [-0.186, -3.713, 38.31]], "species": ["Ga", "Ga", "Ga", "Ga", "Ga", "Ga", "Ga", "Ga", "Ga", "Ga", "Ga", "Ti", "Ti", "Ti", "Ti", "Ti", "Ti", "Ti", "Ti", "Be", "Te", "Te", "Te", "Te", "Te", "Be", "Be", "Be", "Be", "Te", "Te", "Te", "Te", "Te", "Be", "Be", "Be", "Be", "Be", "Te", "Te", "Te", "Te", "Te", "Be", "Be", "Be", "Be", "Be", "Te", "Te", "Te", "Te", "Te", "Be", "Be", "Be", "Be", "Be", "Te", "Te", "Te", "Te", "Te", "Be", "Be", "Be", "Be", "Be", "Te", "Te", "Te", "Te", "Te", "Be", "Be", "Be", "Be", "Be", "Te", "Te", "Te", "Te", "Te", "Be", "Be", "Be", "Be", "Be", "Te", "Te", "Te", "Te", "Te", "Be", "Be", "Be", "Be", "Be", "Te", "Te", "Te", "Te", "Te", "Ga", "Ti", "Ti", "Ti", "Ti", "Ti", "Ga", "Ga", "Ga", "Ga", "Ga", "Ga", "Ga", "Ga", "Ga", "Ga", "Ga", "Ti", "Ti", "Ti", "Ti", "Ti", "Ti", "Ti", "Ti", "Ga", "Ga", "Ga", "Ga", "Ga", "Ga", "Ga", "Ga", "Ga", "Ga", "Ga", "Ga", "Ti", "Ti", "Ti", "Ti", "Ti", "Ti", "Ti", "Ti", "Ga", "Ga"], "cartesian_positions_angstrom": [[-1.237, 7.673, -15.319], [1.236, 4.343, -15.312], [1.704, 7.17, -15.303], [-1.697, 4.851, -15.304], [-4.259, 5.38, -15.291], [-3.736, 10.644, -15.291], [0.658, 1.778, -15.24], [-0.653, 10.234, -15.24], [-3.995, 8.01, -15.198], [-2.0, 2.0, -15.066], [-5.997, 4.007, -13.639], [-2.332, 9.416, -13.334], [-5.665, 6.602, -13.332], [-3.432, 3.794, -13.335], [3.445, 8.221, -13.332], [2.446, 5.487, -13.304], [-2.435, 6.53, -13.302], [0.425, 8.26, -13.321], [-0.433, 3.746, -13.323], [-2.0, 2.002, -12.508], [0.004, 6.004, -11.644], [0.205, 2.049, -11.362], [-0.198, 9.964, -11.363], [-4.032, 10.294, -11.217], [-3.963, 5.721, -11.219], [1.937, 6.024, -9.8], [-1.93, 5.985, -9.8], [-5.964, 5.967, -9.75], [-2.033, 10.044, -9.746], [1.962, 8.062, -8.578], [-1.958, 3.95, -8.576], [1.998, 4.003, -8.487], [-1.989, 8.006, -8.486], [-6.0, 4.004, -8.39], [3.89, 7.989, -7.086], [-3.886, 4.022, -7.084], [0.072, 7.993, -7.079], [-0.066, 4.016, -7.079], [-4.0, 8.006, -7.052], [0.015, 10.009, -5.67], [-3.997, 6.008, -5.657], [-4.006, 10.003, -5.659], [-0.013, 1.999, -5.67], [0.002, 6.004, -5.654], [2.001, 6.004, -4.245], [-2.001, 2.001, -4.245], [-2.001, 6.004, -4.245], [-2.001, 10.006, -4.245], [-6.004, 6.004, -4.245], [2.001, 8.005, -2.83], [-2.001, 4.002, -2.83], [-2.001, 8.005, -2.83], [-6.004, 4.002, -2.83], [-6.004, 8.005, -2.83], [-4.002, 8.005, -1.415], [0.0, 0.0, -1.415], [0.0, 4.002, -1.415], [0.0, 8.005, -1.415], [-4.002, 4.002, -1.415], [-4.002, 10.006, 0.0], [0.0, 2.001, 0.0], [0.0, 6.004, 0.0], [0.0, 10.006, 0.0], [-4.002, 6.004, 0.0], [-2.001, 6.004, 1.415], [-2.001, 10.006, 1.415], [-6.004, 6.004, 1.415], [2.001, 6.004, 1.415], [-2.001, 2.001, 1.415], [-2.001, 8.005, 2.83], [-6.004, 4.002, 2.83], [-6.004, 8.005, 2.83], [2.001, 8.005, 2.83], [-2.001, 4.002, 2.83], [0.0, 4.002, 4.245], [0.0, 8.005, 4.245], [-4.002, 4.002, 4.245], [-4.002, 8.005, 4.245], [4.002, 8.005, 4.245], [0.005, 6.01, 5.666], [0.006, 10.002, 5.668], [-3.998, 6.006, 5.672], [-4.018, 10.003, 5.666], [-0.006, 1.994, 5.669], [-2.008, 9.994, 7.046], [-6.008, 6.018, 7.063], [-1.99, 6.008, 7.072], [-2.002, 1.97, 7.086], [1.99, 6.029, 7.086], [-6.02, 3.993, 8.443], [-1.952, 3.986, 8.48], [-2.001, 8.011, 8.499], [1.986, 4.026, 8.506], [1.969, 7.994, 8.561], [-3.99, 4.006, 9.762], [-4.012, 8.026, 9.871], [-7.992, 3.985, 9.907], [0.02, 4.022, 9.947], [-0.063, 7.898, 9.994], [-4.054, 5.967, 11.16], [-0.06, 10.043, 11.29], [-3.904, 10.02, 11.345], [0.196, 1.965, 11.394], [-0.177, 5.92, 11.486], [-1.96, 2.633, 13.02], [3.349, 7.825, 13.22], [0.386, 7.97, 13.267], [-1.875, 10.807, 13.293], [-5.769, 5.723, 13.298], [-2.422, 5.616, 13.306], [-2.314, 8.23, 13.515], [1.396, 3.552, 15.06], [1.816, 6.332, 15.074], [-4.02, 7.012, 15.066], [-4.212, 4.281, 15.095], [-3.57, 9.95, 15.126], [-1.89, 1.118, 15.218], [-1.419, 3.951, 15.215], [-0.862, 6.565, 15.207], [-7.044, 4.589, 15.214], [-0.477, 9.597, 15.219], [-2.833, 2.744, 17.215], [-4.863, 8.73, 17.127], [-5.756, 2.945, 17.132], [0.307, 4.936, 17.13], [-2.63, 5.64, 17.073], [3.37, 7.65, 17.154], [-5.559, 5.86, 17.126], [0.449, 7.875, 17.113], [-2.206, 8.295, 17.096], [-0.179, 2.312, 17.139], [-1.41, 4.035, 19.091], [-3.445, 9.974, 19.104], [-0.515, 9.528, 19.111], [1.542, 3.552, 19.108], [-3.864, 7.046, 19.087], [-1.906, 1.02, 19.112], [-4.191, 4.313, 19.099], [1.814, 6.3, 19.119], [-6.948, 4.576, 19.099], [-0.927, 6.617, 19.096], [-2.828, 2.758, 21.018], [-4.816, 8.736, 21.113], [-5.765, 2.93, 21.076], [0.283, 4.925, 21.084], [-2.607, 5.664, 21.076], [3.352, 7.667, 21.09], [-5.542, 5.833, 21.039], [0.449, 7.85, 21.128], [-2.184, 8.295, 21.058], [-0.182, 2.294, 20.996]]}, "structure_relaxed_in_r2scan": {"lattice_angstrom": [[4.002, 8.005, 0.0], [-8.005, 4.002, 0.0], [-0.194, -3.715, 38.289]], "species": ["Ga", "Ga", "Ga", "Ga", "Ga", "Ga", "Ga", "Ga", "Ga", "Ga", "Ga", "Ti", "Ti", "Ti", "Ti", "Ti", "Ti", "Ti", "Ti", "Be", "Te", "Te", "Te", "Te", "Te", "Be", "Be", "Be", "Be", "Te", "Te", "Te", "Te", "Te", "Be", "Be", "Be", "Be", "Be", "Te", "Te", "Te", "Te", "Te", "Be", "Be", "Be", "Be", "Be", "Te", "Te", "Te", "Te", "Te", "Be", "Be", "Be", "Be", "Be", "Te", "Te", "Te", "Te", "Te", "Be", "Be", "Be", "Be", "Be", "Te", "Te", "Te", "Te", "Te", "Be", "Be", "Be", "Be", "Be", "Te", "Te", "Te", "Te", "Te", "Be", "Be", "Be", "Be", "Be", "Te", "Te", "Te", "Te", "Te", "Be", "Be", "Be", "Be", "Be", "Te", "Te", "Te", "Te", "Te", "Ga", "Ti", "Ti", "Ti", "Ti", "Ti", "Ga", "Ga", "Ga", "Ga", "Ga", "Ga", "Ga", "Ga", "Ga", "Ga", "Ga", "Ti", "Ti", "Ti", "Ti", "Ti", "Ti", "Ti", "Ti", "Ga", "Ga", "Ga", "Ga", "Ga", "Ga", "Ga", "Ga", "Ga", "Ga", "Ga", "Ga", "Ti", "Ti", "Ti", "Ti", "Ti", "Ti", "Ti", "Ti", "Ga", "Ga"], "cartesian_positions_angstrom": [[-1.234, 7.656, -15.318], [1.24, 4.357, -15.313], [1.704, 7.164, -15.304], [-1.696, 4.858, -15.304], [-4.26, 5.377, -15.296], [-3.732, 10.646, -15.296], [0.654, 1.779, -15.228], [-0.65, 10.233, -15.229], [-3.997, 8.007, -15.208], [-1.998, 2.003, -15.068], [-6.0, 4.007, -13.623], [-2.342, 9.406, -13.341], [-5.654, 6.612, -13.338], [-3.414, 3.812, -13.337], [3.424, 8.201, -13.332], [2.463, 5.483, -13.305], [-2.448, 6.532, -13.301], [0.41, 8.244, -13.341], [-0.409, 3.762, -13.342], [-2.0, 2.002, -12.513], [0.005, 6.004, -11.622], [0.205, 2.022, -11.378], [-0.198, 9.991, -11.381], [-4.039, 10.253, -11.21], [-3.956, 5.76, -11.211], [1.928, 6.027, -9.788], [-1.92, 5.983, -9.788], [-5.957, 5.967, -9.771], [-2.039, 10.047, -9.77], [1.957, 8.052, -8.548], [-1.952, 3.958, -8.547], [1.993, 3.995, -8.482], [-1.986, 8.014, -8.483], [-6.001, 4.005, -8.392], [3.898, 7.984, -7.082], [-3.894, 4.026, -7.082], [0.063, 7.996, -7.068], [-0.058, 4.013, -7.068], [-4.0, 8.006, -7.06], [0.014, 10.014, -5.662], [-4.0, 6.011, -5.652], [-4.004, 10.001, -5.652], [-0.013, 1.994, -5.662], [0.001, 6.004, -5.643], [2.001, 6.004, -4.245], [-2.001, 2.001, -4.245], [-2.001, 6.004, -4.245], [-2.001, 10.006, -4.245], [-6.004, 6.004, -4.245], [2.001, 8.005, -2.83], [-2.001, 4.002, -2.83], [-2.001, 8.005, -2.83], [-6.004, 4.002, -2.83], [-6.004, 8.005, -2.83], [-4.002, 8.005, -1.415], [0.0, 0.0, -1.415], [0.0, 4.002, -1.415], [0.0, 8.005, -1.415], [-4.002, 4.002, -1.415], [-4.002, 10.006, 0.0], [0.0, 2.001, 0.0], [0.0, 6.004, 0.0], [0.0, 10.006, 0.0], [-4.002, 6.004, 0.0], [-2.001, 6.004, 1.415], [-2.001, 10.006, 1.415], [-6.004, 6.004, 1.415], [2.001, 6.004, 1.415], [-2.001, 2.001, 1.415], [-2.001, 8.005, 2.83], [-6.004, 4.002, 2.83], [-6.004, 8.005, 2.83], [2.001, 8.005, 2.83], [-2.001, 4.002, 2.83], [0.0, 4.002, 4.245], [0.0, 8.005, 4.245], [-4.002, 4.002, 4.245], [-4.002, 8.005, 4.245], [4.002, 8.005, 4.245], [0.004, 6.008, 5.661], [0.007, 10.005, 5.664], [-3.996, 6.005, 5.667], [-4.014, 10.003, 5.664], [-0.004, 1.995, 5.663], [-2.005, 9.995, 7.052], [-6.004, 6.014, 7.062], [-1.987, 5.999, 7.073], [-1.999, 1.973, 7.087], [1.992, 6.025, 7.086], [-6.011, 3.999, 8.446], [-1.95, 3.981, 8.486], [-1.996, 8.005, 8.488], [1.985, 4.02, 8.498], [1.976, 7.996, 8.55], [-3.985, 4.009, 9.78], [-4.008, 8.007, 9.854], [-7.986, 3.976, 9.896], [0.025, 4.019, 9.956], [-0.052, 7.9, 9.98], [-4.025, 5.975, 11.165], [-0.042, 10.041, 11.298], [-3.907, 10.004, 11.306], [0.178, 1.959, 11.412], [-0.132, 5.94, 11.469], [-1.961, 2.647, 13.049], [3.324, 7.742, 13.211], [0.396, 7.961, 13.305], [-1.891, 10.817, 13.307], [-5.757, 5.722, 13.291], [-2.427, 5.646, 13.338], [-2.333, 8.245, 13.495], [1.416, 3.536, 15.046], [1.805, 6.32, 15.106], [-3.998, 7.019, 15.094], [-4.227, 4.297, 15.111], [-3.596, 9.96, 15.131], [-1.881, 1.112, 15.215], [-1.414, 3.923, 15.226], [-0.862, 6.583, 15.205], [-7.049, 4.6, 15.211], [-0.474, 9.605, 15.211], [-2.824, 2.731, 17.212], [-4.851, 8.708, 17.134], [-5.784, 2.935, 17.116], [0.293, 4.935, 17.118], [-2.622, 5.637, 17.054], [3.381, 7.654, 17.152], [-5.558, 5.866, 17.121], [0.444, 7.905, 17.118], [-2.209, 8.293, 17.075], [-0.177, 2.304, 17.138], [-1.427, 4.037, 19.088], [-3.464, 9.983, 19.103], [-0.515, 9.555, 19.108], [1.531, 3.555, 19.096], [-3.872, 7.022, 19.088], [-1.904, 1.013, 19.112], [-4.2, 4.309, 19.093], [1.804, 6.299, 19.115], [-6.94, 4.575, 19.093], [-0.916, 6.613, 19.093], [-2.83, 2.752, 21.008], [-4.813, 8.715, 21.106], [-5.795, 2.919, 21.078], [0.27, 4.916, 21.079], [-2.587, 5.67, 21.082], [3.356, 7.674, 21.086], [-5.547, 5.835, 21.032], [0.436, 7.871, 21.123], [-2.187, 8.293, 21.075], [-0.186, 2.294, 20.982]]}}, {"contact_face": "(100)", "contact_strains_percent": [0.7, -3.8], "area_angstrom2": 96.1, "formula": "Be48Ga59Te54Ti45", "electron_barrier_eV": 1.67, "hole_barrier_eV": 0.74, "interface_energy_J_per_m2": 0.99, "rough_electron_barriers_at_the_semiconductors_upper_and_lower_faces_from_the_field_in_its_middle_eV": [1.41, 1.93], "k_mesh": [4, 2, 1], "largest_force_eV_per_angstrom": 0.116, "relaxation_settled": true, "thickest_mixed_layer_angstrom": 1.1, "contact_atoms": 104, "contact_atoms_over_3.6_angstrom_from_the_semiconductors": 81, "structure_from_the_learned_potential": {"lattice_angstrom": [[8.005, 0.0, 0.0], [0.0, 12.007, 0.0], [-1.997, -5.923, 42.016]], "species": ["Ga", "Ga", "Ga", "Ga", "Ti", "Ti", "Ti", "Ti", "Ga", "Ga", "Ga", "Ga", "Ti", "Ti", "Ga", "Ti", "Ti", "Ga", "Ga", "Ga", "Ti", "Ti", "Be", "Te", "Ti", "Te", "Te", "Te", "Te", "Te", "Be", "Be", "Be", "Be", "Be", "Te", "Te", "Te", "Te", "Te", "Te", "Be", "Be", "Be", "Be", "Be", "Be", "Te", "Te", "Te", "Te", "Te", "Te", "Be", "Be", "Be", "Be", "Be", "Be", "Te", "Te", "Te", "Te", "Te", "Te", "Be", "Be", "Be", "Be", "Be", "Be", "Te", "Te", "Te", "Te", "Te", "Te", "Be", "Be", "Be", "Be", "Be", "Be", "Te", "Te", "Te", "Te", "Te", "Te", "Be", "Be", "Be", "Be", "Be", "Be", "Te", "Te", "Te", "Te", "Te", "Te", "Be", "Be", "Be", "Be", "Be", "Be", "Te", "Te", "Te", "Te", "Te", "Te", "Be", "Be", "Be", "Be", "Be", "Be", "Te", "Te", "Te", "Te", "Te", "Te", "Ti", "Ti", "Ga", "Ti", "Ga", "Ti", "Ti", "Ti", "Ga", "Ga", "Ga", "Ga", "Ga", "Ti", "Ti", "Ti", "Ti", "Ga", "Ga", "Ga", "Ga", "Ti", "Ti", "Ti", "Ti", "Ga", "Ga", "Ga", "Ga", "Ga", "Ga", "Ga", "Ga", "Ga", "Ga", "Ga", "Ga", "Ti", "Ti", "Ti", "Ti", "Ga", "Ga", "Ga", "Ga", "Ti", "Ti", "Ti", "Ti", "Ga", "Ga", "Ga", "Ga", "Ti", "Ti", "Ti", "Ti", "Ga", "Ga", "Ga", "Ga", "Ti", "Ti", "Ti", "Ti", "Ga", "Ga", "Ga", "Ga", "Ga", "Ga", "Ga", "Ga", "Ga", "Ga", "Ga", "Ga", "Ti", "Ti", "Ti", "Ti"], "cartesian_positions_angstrom": [[1.994, 10.997, -16.045], [6.002, 11.004, -16.041], [6.0, 4.933, -15.927], [2.002, 4.918, -15.895], [4.007, 6.726, -15.609], [7.996, 6.722, -15.606], [7.99, 0.84, -15.485], [4.004, 0.83, -15.464], [2.008, 2.604, -14.737], [5.999, 8.62, -14.765], [2.007, 8.622, -14.767], [6.002, 2.648, -14.677], [7.995, 10.41, -14.147], [4.007, 10.4, -14.076], [2.035, 0.187, -13.747], [0.03, 4.35, -13.748], [3.985, 4.352, -13.74], [5.948, 0.213, -13.724], [1.998, 6.206, -13.714], [6.008, 6.144, -13.702], [8.002, 7.845, -13.078], [4.005, 7.829, -13.061], [7.993, 0.223, -12.566], [3.963, 2.221, -11.664], [5.948, 3.974, -11.502], [0.149, 2.316, -11.541], [4.01, 9.984, -11.33], [7.989, 10.028, -11.306], [0.008, 5.944, -11.116], [3.948, 5.933, -11.115], [2.085, 2.114, -10.009], [2.024, 10.025, -9.921], [5.97, 10.085, -9.844], [1.983, 5.932, -9.665], [5.984, 6.036, -9.64], [2.021, 0.062, -8.586], [6.006, 0.105, -8.594], [5.994, 3.922, -8.539], [1.996, 8.038, -8.45], [5.998, 8.08, -8.428], [2.018, 3.936, -8.403], [7.953, 0.008, -7.166], [4.069, 0.008, -7.156], [7.968, 3.964, -7.075], [4.044, 3.974, -7.055], [3.994, 8.033, -7.018], [8.004, 8.03, -7.018], [4.011, 1.98, -5.656], [4.007, 5.997, -5.659], [3.998, 10.039, -5.659], [-0.007, 1.978, -5.663], [-0.003, 5.989, -5.666], [0.007, 10.038, -5.662], [6.004, 10.006, -4.245], [6.004, 2.001, -4.245], [6.004, 6.004, -4.245], [2.001, 10.006, -4.245], [2.001, 2.001, -4.245], [2.001, 6.004, -4.245], [6.004, 12.007, -2.83], [6.004, 4.002, -2.83], [6.004, 8.005, -2.83], [2.001, 12.007, -2.83], [2.001, 4.002, -2.83], [2.001, 8.005, -2.83], [0.0, 8.005, -1.415], [0.0, 0.0, -1.415], [0.0, 4.002, -1.415], [4.002, 8.005, -1.415], [4.002, 0.0, -1.415], [4.002, 4.002, -1.415], [0.0, 10.006, 0.0], [0.0, 2.001, 0.0], [0.0, 6.004, 0.0], [4.002, 10.006, 0.0], [4.002, 2.001, 0.0], [4.002, 6.004, 0.0], [2.001, 6.004, 1.415], [2.001, 10.006, 1.415], [2.001, 2.001, 1.415], [6.004, 6.004, 1.415], [6.004, 10.006, 1.415], [6.004, 2.001, 1.415], [2.001, 8.005, 2.83], [2.001, 12.007, 2.83], [2.001, 4.002, 2.83], [6.004, 8.005, 2.83], [6.004, 12.007, 2.83], [6.004, 4.002, 2.83], [4.002, 4.002, 4.245], [4.002, 8.005, 4.245], [4.002, 0.0, 4.245], [8.005, 4.002, 4.245], [8.005, 8.005, 4.245], [8.005, 0.0, 4.245], [4.001, 5.971, 5.672], [4.001, 10.004, 5.665], [4.001, 2.031, 5.674], [-0.001, 5.968, 5.662], [-0.002, 10.013, 5.65], [8.004, 2.03, 5.668], [1.988, 10.023, 7.057], [6.011, 10.022, 7.058], [6.005, 5.915, 7.077], [1.995, 5.916, 7.078], [1.995, 2.074, 7.088], [6.006, 2.074, 7.088], [6.038, 7.945, 8.399], [1.962, 7.947, 8.398], [2.0, 0.063, 8.438], [6.002, 0.063, 8.438], [1.986, 3.997, 8.663], [6.011, 3.998, 8.663], [3.998, 8.016, 9.655], [8.002, 0.097, 9.82], [4.0, 0.144, 9.825], [8.001, 7.826, 9.87], [3.998, 4.029, 10.117], [8.0, 3.998, 10.188], [3.998, 10.021, 10.973], [8.0, 9.979, 10.986], [3.999, 6.233, 11.364], [7.999, 1.862, 11.54], [3.996, 1.911, 11.561], [-0.006, 6.067, 11.6], [2.01, 9.516, 12.868], [5.986, 9.515, 12.868], [8.0, 11.232, 13.582], [5.986, 6.804, 13.574], [3.998, 11.26, 13.606], [2.005, 6.804, 13.578], [1.964, 1.201, 13.65], [6.03, 1.202, 13.651], [3.996, 4.904, 13.662], [3.999, 8.673, 14.501], [8.002, 8.68, 14.507], [7.999, 2.885, 14.644], [3.997, 2.703, 14.787], [5.989, 4.53, 15.329], [2.003, 4.53, 15.331], [6.0, 10.653, 15.347], [1.995, 10.654, 15.347], [7.998, 6.268, 15.538], [7.998, 0.472, 15.767], [3.996, 6.367, 15.735], [3.997, 0.397, 15.852], [6.001, 2.003, 16.553], [6.024, 7.968, 16.405], [1.995, 2.002, 16.554], [1.972, 7.968, 16.405], [8.001, 3.86, 17.125], [8.001, 9.843, 17.022], [3.998, 3.869, 17.145], [3.998, 9.816, 17.026], [6.027, 5.729, 17.705], [6.02, 11.728, 17.748], [1.983, 5.729, 17.706], [1.992, 11.728, 17.749], [8.002, 1.621, 18.425], [8.002, 7.606, 18.332], [3.999, 1.62, 18.436], [4.0, 7.608, 18.354], [6.001, 3.487, 19.026], [6.002, 9.46, 18.951], [2.0, 3.487, 19.026], [1.999, 9.46, 18.951], [8.002, 5.124, 19.729], [8.002, 11.104, 19.72], [4.0, 5.129, 19.729], [4.0, 11.106, 19.714], [6.003, 0.892, 20.119], [6.003, 6.901, 20.09], [1.999, 0.892, 20.119], [1.998, 6.901, 20.092], [8.004, 2.718, 20.912], [8.004, 8.713, 20.87], [4.001, 2.72, 20.916], [4.001, 8.716, 20.877], [6.002, 4.552, 21.699], [6.003, 10.528, 21.682], [2.0, 4.554, 21.703], [2.0, 10.527, 21.682], [8.003, 0.309, 22.072], [8.001, 6.338, 22.072], [3.999, 0.308, 22.073], [4.0, 6.34, 22.077], [6.003, 1.951, 22.805], [6.004, 7.967, 22.793], [2.0, 1.952, 22.806], [2.0, 7.967, 22.796], [8.004, 3.818, 23.4], [8.005, 9.806, 23.404], [4.001, 3.821, 23.402], [4.003, 9.806, 23.401], [6.013, 5.736, 24.097], [6.017, 11.688, 24.057], [2.0, 5.739, 24.101], [2.004, 11.688, 24.057], [8.008, 1.567, 24.717], [8.003, 7.615, 24.763], [4.0, 1.565, 24.713], [4.005, 7.601, 24.756], [6.002, 3.417, 25.252], [5.997, 9.441, 25.327], [2.004, 3.431, 25.263], [2.016, 9.438, 25.324]]}, "structure_relaxed_in_r2scan": {"lattice_angstrom": [[8.005, 0.0, 0.0], [0.0, 12.007, 0.0], [-2.0, -5.897, 42.0]], "species": ["Ga", "Ga", "Ga", "Ga", "Ti", "Ti", "Ti", "Ti", "Ga", "Ga", "Ga", "Ga", "Ti", "Ti", "Ga", "Ti", "Ti", "Ga", "Ga", "Ga", "Ti", "Ti", "Be", "Te", "Ti", "Te", "Te", "Te", "Te", "Te", "Be", "Be", "Be", "Be", "Be", "Te", "Te", "Te", "Te", "Te", "Te", "Be", "Be", "Be", "Be", "Be", "Be", "Te", "Te", "Te", "Te", "Te", "Te", "Be", "Be", "Be", "Be", "Be", "Be", "Te", "Te", "Te", "Te", "Te", "Te", "Be", "Be", "Be", "Be", "Be", "Be", "Te", "Te", "Te", "Te", "Te", "Te", "Be", "Be", "Be", "Be", "Be", "Be", "Te", "Te", "Te", "Te", "Te", "Te", "Be", "Be", "Be", "Be", "Be", "Be", "Te", "Te", "Te", "Te", "Te", "Te", "Be", "Be", "Be", "Be", "Be", "Be", "Te", "Te", "Te", "Te", "Te", "Te", "Be", "Be", "Be", "Be", "Be", "Be", "Te", "Te", "Te", "Te", "Te", "Te", "Ti", "Ti", "Ga", "Ti", "Ga", "Ti", "Ti", "Ti", "Ga", "Ga", "Ga", "Ga", "Ga", "Ti", "Ti", "Ti", "Ti", "Ga", "Ga", "Ga", "Ga", "Ti", "Ti", "Ti", "Ti", "Ga", "Ga", "Ga", "Ga", "Ga", "Ga", "Ga", "Ga", "Ga", "Ga", "Ga", "Ga", "Ti", "Ti", "Ti", "Ti", "Ga", "Ga", "Ga", "Ga", "Ti", "Ti", "Ti", "Ti", "Ga", "Ga", "Ga", "Ga", "Ti", "Ti", "Ti", "Ti", "Ga", "Ga", "Ga", "Ga", "Ti", "Ti", "Ti", "Ti", "Ga", "Ga", "Ga", "Ga", "Ga", "Ga", "Ga", "Ga", "Ga", "Ga", "Ga", "Ga", "Ti", "Ti", "Ti", "Ti"], "cartesian_positions_angstrom": [[1.998, 10.988, -16.016], [6.003, 10.994, -16.007], [6.001, 4.934, -15.932], [2.005, 4.922, -15.883], [4.015, 6.714, -15.635], [7.994, 6.712, -15.629], [8.001, 0.825, -15.521], [4.007, 0.81, -15.524], [2.018, 2.614, -14.731], [6.001, 8.609, -14.767], [2.006, 8.619, -14.75], [5.996, 2.635, -14.706], [7.996, 10.41, -14.134], [3.999, 10.394, -14.08], [2.064, 0.203, -13.731], [0.046, 4.322, -13.771], [3.972, 4.332, -13.757], [5.921, 0.218, -13.718], [2.0, 6.206, -13.704], [6.011, 6.139, -13.702], [7.99, 7.839, -13.099], [4.024, 7.803, -13.082], [7.991, 0.256, -12.599], [3.975, 2.221, -11.623], [5.91, 4.002, -11.473], [0.123, 2.322, -11.525], [4.008, 9.98, -11.345], [7.993, 10.011, -11.319], [0.009, 5.955, -11.112], [3.944, 5.962, -11.101], [2.072, 2.137, -10.004], [2.024, 10.029, -9.927], [5.974, 10.062, -9.861], [1.977, 5.952, -9.657], [5.993, 6.028, -9.633], [2.016, 0.068, -8.591], [6.003, 0.079, -8.589], [5.992, 3.93, -8.505], [1.993, 8.05, -8.447], [5.999, 8.072, -8.433], [2.014, 3.952, -8.39], [7.956, 0.003, -7.166], [4.061, 0.004, -7.157], [7.971, 3.973, -7.064], [4.036, 3.984, -7.045], [3.995, 8.032, -7.021], [8.003, 8.029, -7.018], [4.012, 1.979, -5.657], [4.006, 6.003, -5.652], [3.995, 10.038, -5.657], [-0.009, 1.977, -5.664], [-0.003, 5.995, -5.659], [0.007, 10.038, -5.66], [6.004, 10.006, -4.245], [6.004, 2.001, -4.245], [6.004, 6.004, -4.245], [2.001, 10.006, -4.245], [2.001, 2.001, -4.245], [2.001, 6.004, -4.245], [6.004, 12.007, -2.83], [6.004, 4.002, -2.83], [6.004, 8.005, -2.83], [2.001, 12.007, -2.83], [2.001, 4.002, -2.83], [2.001, 8.005, -2.83], [0.0, 8.005, -1.415], [0.0, 0.0, -1.415], [0.0, 4.002, -1.415], [4.002, 8.005, -1.415], [4.002, 0.0, -1.415], [4.002, 4.002, -1.415], [0.0, 10.006, 0.0], [0.0, 2.001, 0.0], [0.0, 6.004, 0.0], [4.002, 10.006, 0.0], [4.002, 2.001, 0.0], [4.002, 6.004, 0.0], [2.001, 6.004, 1.415], [2.001, 10.006, 1.415], [2.001, 2.001, 1.415], [6.004, 6.004, 1.415], [6.004, 10.006, 1.415], [6.004, 2.001, 1.415], [2.001, 8.005, 2.83], [2.001, 12.007, 2.83], [2.001, 4.002, 2.83], [6.004, 8.005, 2.83], [6.004, 12.007, 2.83], [6.004, 4.002, 2.83], [4.002, 4.002, 4.245], [4.002, 8.005, 4.245], [4.002, 0.0, 4.245], [8.005, 4.002, 4.245], [8.005, 8.005, 4.245], [8.005, 0.0, 4.245], [4.002, 5.972, 5.671], [4.002, 10.004, 5.659], [4.002, 2.03, 5.672], [-0.001, 5.972, 5.667], [-0.001, 10.011, 5.647], [8.004, 2.028, 5.668], [1.992, 10.02, 7.053], [6.011, 10.021, 7.053], [6.004, 5.923, 7.083], [1.998, 5.923, 7.083], [1.997, 2.064, 7.086], [6.006, 2.064, 7.086], [6.029, 7.957, 8.41], [1.974, 7.956, 8.41], [1.997, 0.051, 8.433], [6.005, 0.052, 8.433], [1.99, 3.993, 8.646], [6.012, 3.993, 8.645], [4.002, 7.986, 9.702], [8.003, 0.107, 9.822], [4.001, 0.133, 9.816], [8.003, 7.833, 9.852], [4.001, 3.986, 10.092], [8.002, 3.977, 10.155], [4.001, 10.023, 10.999], [8.003, 9.991, 11.01], [4.0, 6.185, 11.384], [8.003, 1.865, 11.525], [4.001, 1.883, 11.526], [-0.002, 6.076, 11.546], [2.01, 9.492, 12.896], [5.991, 9.49, 12.896], [8.003, 11.26, 13.603], [6.037, 6.751, 13.576], [4.0, 11.277, 13.626], [1.964, 6.752, 13.576], [1.965, 1.215, 13.612], [6.035, 1.216, 13.612], [3.999, 4.858, 13.695], [4.0, 8.67, 14.527], [8.003, 8.692, 14.542], [8.003, 2.811, 14.705], [4.0, 2.658, 14.789], [6.025, 4.51, 15.363], [1.975, 4.51, 15.364], [6.008, 10.664, 15.369], [1.993, 10.664, 15.37], [8.003, 6.28, 15.59], [8.003, 0.464, 15.781], [4.0, 6.356, 15.713], [4.001, 0.396, 15.869], [6.007, 1.997, 16.611], [6.025, 7.978, 16.413], [1.994, 1.997, 16.611], [1.975, 7.977, 16.413], [8.003, 3.866, 17.136], [8.003, 9.825, 17.039], [4.001, 3.89, 17.125], [4.001, 9.797, 17.038], [6.03, 5.75, 17.715], [6.019, 11.726, 17.743], [1.972, 5.75, 17.715], [1.984, 11.726, 17.742], [8.004, 1.633, 18.451], [8.004, 7.612, 18.355], [4.001, 1.639, 18.457], [4.001, 7.612, 18.376], [5.992, 3.509, 19.007], [6.004, 9.48, 18.955], [2.01, 3.508, 19.008], [1.998, 9.48, 18.954], [8.004, 5.114, 19.746], [8.004, 11.104, 19.737], [4.002, 5.124, 19.744], [4.002, 11.106, 19.729], [6.001, 0.893, 20.091], [6.009, 6.913, 20.102], [2.002, 0.893, 20.091], [1.994, 6.914, 20.1], [8.002, 2.719, 20.913], [8.005, 8.719, 20.876], [4.002, 2.722, 20.919], [4.001, 8.724, 20.879], [6.002, 4.551, 21.695], [6.003, 10.532, 21.68], [2.001, 4.551, 21.695], [2.001, 10.53, 21.679], [8.004, 0.33, 22.054], [8.004, 6.342, 22.065], [4.003, 0.329, 22.055], [4.003, 6.344, 22.063], [6.006, 1.959, 22.819], [6.005, 7.962, 22.792], [1.999, 1.959, 22.814], [2.001, 7.961, 22.794], [8.005, 3.828, 23.38], [8.004, 9.82, 23.387], [4.002, 3.832, 23.378], [4.005, 9.818, 23.384], [6.006, 5.737, 24.063], [6.007, 11.697, 24.039], [2.002, 5.735, 24.061], [1.997, 11.699, 24.033], [8.008, 1.584, 24.719], [8.004, 7.626, 24.735], [4.001, 1.59, 24.702], [4.006, 7.615, 24.734], [5.999, 3.448, 25.245], [5.999, 9.473, 25.316], [2.004, 3.458, 25.25], [2.01, 9.474, 25.306]]}}], "notes_on_the_results": {"notes": ["in cells 1, 2 and 3 the two interfaces together are rich in the semiconductor's anions, as the search could choose among a face's endings and add atoms; a real contact with fewer to draw on could have another barrier", "the chemical potentials given are in the middle of the range that the two crystals allow; the search could add or remove atoms at those, as if from a reservoir, and the interface energy includes what that gained; had the two crystals been their only source, with pure elements left over, the same cells would give about 1.5 J/m², or less if those elements reacted in turn"]}, "run_times": ["structure search with the learned potential PET-MAD, 3 runs (151 to 206 atoms): 700 to 932 s each on 16 vCPUs (AMD EPYC, Intel Xeon).", "r²SCAN relaxation in our DFT code, 2 runs (151 to 155 atoms): 120 to 134 s each on 16 vCPUs (AMD EPYC).", "r²SCAN single point in our DFT code (155 atoms): 455 s on 60 vCPUs (AMD EPYC).", "r²SCAN single point in our DFT code, 2 runs (151 to 206 atoms): 138 to 206 s each on 60 vCPUs (AMD EPYC).", "r²SCAN relaxation in our DFT code (206 atoms): 148 s on 60 vCPUs (AMD EPYC)."]}